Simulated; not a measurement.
{"fragment": "SiH2Cl2", "formula": "SiH2Cl2", "covered_by": "CO*, 4 in the cell, or 3.4 a nm²", "face": "CoSi(100)", "about": "Part of a network of reactions for the thermal atomic layer deposition of CoSi on itself. The slab was cut from the crystal at rev-vdW-DF2's lattice (a = 4.419 Å), and is 7.5 Å thick, with its lowest 50% of atoms held and Co and Si outermost. In rev-vdW-DF2 it had the lowest surface energy, by only 1 to 3%, of 29 endings of 6 low-index faces that aren't polar, each in its smallest cell, at chemical potentials midway between those of the film's equilibria with its two neighbouring solids. In rev-vdW-DF2's tests of this slab with Cl, CO and an adatom, a finer k-mesh than the energies' moved an energy of adsorption by up to 0.008 eV (0.5%), a wider cell (where the site was the same) by 0.005 eV (0.3%), and more held layers by 0.01 eV (0.7%), where the percentages are of those energies' mean size. The clean slab has no moment in rev-vdW-DF2, but r²SCAN+rVV10 has a magnetic state that is 20 meV an atom lower, which isn't used.", "method": "Plane-wave PAW DFT in our DFT code. rev-vdW-DF2 made the structures and vibrations, from starts that learned potentials proposed, and r²SCAN+rVV10, optB88-vdW and RPBE are single points on those structures. optB88-vdW is close kin to rev-vdW-DF2, so their agreement shows little. RPBE has no dispersion, so it binds large fragments too weakly, to the slab and to each other. A star marks what is adsorbed. Energies are electronic, with no zero-point energy unless they say so. PET-MAD ran with D3 dispersion. The slab is Co48Si48, with its lowest 48 atoms held, in a cell of 1.17 nm² by 25 Å, with a dipole correction. Its k-mesh is 2×2 shifted for structures and 3×3 for energies, which are extrapolated from a Gaussian smearing of 0.2 eV. Each energy had a search for lower electronic states. rev-vdW-DF2's also tested for a magnet, and the other methods have spin only where it found one. In a bond or a structure the slab's atoms are marked (s) and the layer's (l), and z is from the slab's highest atom under the layer alone. Atoms count as bonded within 1.22 times the sum of their covalent radii plus 0.1 Å, and hollows of different stacking aren't told apart. Wavenumbers are with the slab held still, so by the reduced mass the stretch of a bond to one of its atoms is too low, by up to about half where that atom is much the lighter. The layer is held still too, so the stretch of a heavy atom's bond to one of its light atoms can be several times too low. The layer's copies are spectators, and whatever the equation names is added to them. Every structure has that same count, which stay whole on the slab but are arranged anew, and its energy is taken against the layer alone, as its own search arranged it, which needn't be the lowest way. What is added can squeeze the spectators into the rest of a small cell, which can cost more than on a wide face at this coverage. Only a metal atom that is added, bare or in a complex, may bond to spectators, and not if one of its ligands is their like. Any other bond to one counts as another species, and so as another step. Whether such a layer would form, or last at a process's temperature, isn't tested here.", "the_layer_alone_in_rev-vdW-DF2": {"copies_by_their_bonds": {"C to 1 Co": 4}}, "known_errors": ["Against 9 binding energies of H, O and small molecules on Ru, Rh and Ir, derived from measurements, the mean absolute error was 0.33 eV (29% of the mean size) in rev-vdW-DF2, 0.49 (43%) in r²SCAN+rVV10, 0.33 (29%) in optB88-vdW and 0.29 (25%) in RPBE. In rev-vdW-DF2, all of them were too strong. RPBE's error is mostly that of NH₃ and two alkanes, which it binds too weakly or not at all. In rev-vdW-DF2, 7 differences between them of over 0.2 eV (0.61 on average) were 25% off, and 100% had the right sign. So rev-vdW-DF2 missed our pass mark (0.2 eV and 25%, with differences under 50% off and 85% right in sign). Trends between faces are barely tested. No measured case had a halogen, a precursor or a large ligand, or was on Mo or a compound.", "That check is of clean faces. Among spectators only two values were checked, water's binding among O on Ru and CO's barrier to burning among O on Rh (with 0.44 of a layer, against the measured 0.5), and the mean absolute error was 0.18 eV (20% of the mean size) in rev-vdW-DF2, 0.33 (37%) in r²SCAN+rVV10, 0.18 (21%) in optB88-vdW and 0.27 (30%) in RPBE. These are too few for a pass.", "A lower arrangement may exist. A fragment that is no step's reactant has seldom had such a start.", "Of 161 random states and tops on covered faces, a search twice as long from another seed found one lower by over 0.1 eV for 29 (18%), by 1.12 eV at most, and only a higher one for 25. It found one for 1 of the 2 that had none.", "In 14 random cases with no spin in the narrower cells, VASP's r²SCAN+rVV10 gave the saddles' heights over their two ends within 0.008 eV of this program's on average (1.0% of their mean size), and 0.04 eV at worst."], "search": "The learned potential PET-MAD relaxed 56 starts, and then 32 changes to the lowest. The starts brought the free molecule down onto the layer or into a hole in it, or took its poses from the clean face, so a lower form may lie behind a barrier. Some were set aside, as it broke up (4 starts). Another learned potential relaxed the lowest again. DFT relaxed 4 of the proposed structures.", "reaction": "SiH2Cl2(g) → SiH2Cl2*", "its_energy_eV": {"covered": {"rev-vdW-DF2": -1.76, "r²SCAN+rVV10": -1.98, "optB88-vdW": -1.72, "RPBE": -0.69, "range": "1.29 eV, 84% of their mean size (0.26 eV without RPBE)", "signs": "agree"}}, "entrance": "PET-MAD pressed the molecule through the layer onto the slab and lifted it off in several ways, and DFT relaxed only the highest point of the lowest one or two, with the height of its centre held and springs that keep its bonds from stretching far, which can raise it. A point whose layer then moved by over 0.8 Å is passed over, so the easiest way in may be lower. It lay 3.6 Å from the slab, and at -0.30 eV against the free molecule in rev-vdW-DF2. So no clear barrier over the gas was seen, but the potential may hide one further in. The layer moved by up to 0.3 Å in that relaxation, so a point further in may lie higher.", "in_rev-vdW-DF2": {"bonded": "Cl to 1 Co; Si to 1 Co; H to 1 Co", "bonds_to_the_slab_Å": {"Cl1–Co(s)": [2.33], "Si2–Co(s)": [2.22], "H3–Co(s)": [1.52]}, "own_bonds_Å": {"Cl1–Si2": 2.28, "Si2–H3": 1.89, "Si2–H4": 1.49, "Si2–Cl5": 2.09}, "bader_charge_e": -0.18, "bader_charges_e": {"Cl1": -0.63, "Si2": 2.04, "H3": -0.24, "H4": -0.62, "Cl5": -0.72}, "work_function_eV": {"the_layer_alone": 5.53, "with_it": 5.63}, "wavenumbers_cm-1": "40 70 97 136 180 206 282 323 497 516 660 759 781 1819 2143", "to_the_nearest_spectators_Å": ["Cl5–C(l) 3.45", "H3–C(l) 3.96", "Cl5–O(l) 4.15"], "structure_Å": "Cl1 0.00 0.00 2.08; Si2 1.67 1.55 2.04; H3 2.91 2.83 1.39; H4 0.98 2.49 2.97; Cl5 3.03 0.51 3.24; Co(s) -0.65 -0.74 -0.03; Co(s) 2.40 2.26 0.07; C(l) 5.88 -0.71 1.73; C(l) 5.72 5.60 1.75; O(l) 2.71 -3.62 2.89"}, "notes": ["So that value says nothing of the layer's effect, and isn't given."], "run_times": ["a search for a fragment's layers with the learned potential PET-MAD (132 atoms): 5,881 s on 16 vCPUs (AMD EPYC).", "anneals by molecular dynamics, and relaxations with a learned potential, and not DFT (104 atoms): 109 s on one shared H100.", "relaxations with a learned potential, and not DFT, 2 runs (104 to 109 atoms): 1 s each on one shared H100.", "rev-vdW-DF2 relaxation of a slab in our DFT code, 9 runs (104 to 109 atoms): 105 to 331 s each on 16 vCPUs (AMD EPYC, Intel Xeon).", "rev-vdW-DF2 single point on a slab in our DFT code, with a search for lower electronic states, 6 runs (104 to 109 atoms): 33 to 728 s each on 16 vCPUs (AMD EPYC, Intel Xeon).", "a search for a fragment's poses with the learned potential PET-MAD (101 atoms): 979 s on 16 vCPUs (AMD EPYC).", "a search for a fragment's poses among spectators with the learned potential PET-MAD (109 atoms): 914 s on 16 vCPUs (AMD EPYC).", "r²SCAN+rVV10 single point on a slab in our DFT code, with a search for lower electronic states, 4 runs (104 to 109 atoms): 232 to 613 s each on 16 vCPUs (AMD EPYC, Intel Xeon).", "optB88-vdW single point on a slab in our DFT code, with a search for lower electronic states, 4 runs (104 to 109 atoms): 51 to 161 s each on 16 vCPUs (AMD EPYC, Intel Xeon).", "RPBE single point on a slab in our DFT code, with a search for lower electronic states, 4 runs (104 to 109 atoms): 47 to 179 s each on 16 vCPUs (AMD EPYC, Intel Xeon).", "rev-vdW-DF2 force constants of an adsorbate by finite differences in our DFT code (109 atoms): 568 s on 16 vCPUs (AMD EPYC).", "rev-vdW-DF2 relaxation with a molecule's height held in our DFT code, with the learned potential PET-MAD choosing the steps, 2 runs (109 atoms): 103 to 292 s each on 16 vCPUs (AMD EPYC, Intel Xeon)."]}